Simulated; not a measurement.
{"formula": "Zr3NbMn8", "space_group": "Cm", "property": "Bader charges", "method": {"name": "r²SCAN, with Bader's analysis of the density", "program": "our DFT code", "known_error": "In our tests on over 100 crystals, our DFT code's and VASP's mean charges of an element differed by 0.01 e in the median, and by about 0.3 e at most, in perchlorates, where our DFT code's match a calculation with all the electrons."}, "notes": ["Sites are numbered by element in the order of the structure's list, and are given only where an element's atoms differ by 0.05 e or more.", "A Bader charge is not an oxidation state: in a salt it's usually smaller, and in an alloy it also counts how the atoms share the space.", "Our own script averages the atoms' charges, and gives any maximum of the density on a bond between two like atoms of a non-metal or metalloid to those atoms.", "Electrons between the atoms, as in an electride, count as an atom's unless the density has a maximum there.", "The remaining notes are on the crystal's structure and ground state.", "A non-collinear magnetic order, of which none was calculated, may be lower.", "r²SCAN can give a metal moments that are too large, or that the real one lacks, and can choose the wrong order.", "r²SCAN's large moments on Mn made several metals' volumes over 5% too large in our tests."], "caution": "The crystal's structure or ground state is in some doubt; see the notes after the results.", "structure": {"cell": {"a": 8.781, "b": 5.231, "c": 8.901, "beta": 108.88}, "sites": [["Zr", "2a", 0, 0, 0], ["Zr", "2a", 0.1467, 0, 0.373], ["Zr", "2a", 0.5238, 0, 0.5072], ["Nb", "2a", 0.6234, 0, 0.8752], ["Mn", "2a", 0.0745, 0, 0.692], ["Mn", "2a", 0.312, 0, 0.9407], ["Mn", "2a", 0.5737, 0, 0.1845], ["Mn", "2a", 0.8323, 0, 0.4361], ["Mn", "4b", 0.3221, 0.2513, 0.1847], ["Mn", "4b", 0.3254, 0.2499, 0.6912]], "relaxed_in": "r²SCAN", "starting_structure": "a calculated one, made by putting other elements into a structure from the Materials Project or the Crystallography Open Database and relaxing it with the learned potential PET-OMat"}, "values": {"mean_charges_e": {"Zr": 1.22, "Nb": 0.41, "Mn": -0.51}, "charges_of_unlike_sites_e": {"Zr1": 1.28, "Zr2": 1.19, "Zr3": 1.2, "Mn1": -0.53, "Mn2": -0.41, "Mn3": -0.5, "Mn4": -0.58, "Mn5": -0.57, "Mn6": -0.46}, "mean_basin_volumes_Å3": {"Zr": 15.6, "Nb": 18.5, "Mn": 16.0}}, "ground_state": {"method": "r²SCAN", "program": "our DFT code", "energy_above_hull_meV_per_atom": 34, "magnetic_order": "ferrimagnetic", "kind_of_order_is_decided_in_this_method": false}, "notes_on_the_results": {"notes": ["The remaining notes are on the crystal's structure and ground state.", "The crystal's relaxation began in space group R3m with 12 atoms in the primitive cell, and didn't keep that symmetry.", "The magnetic order is undecided, since the lowest states are too close to rank with confidence.", "Against the structure on which the magnetic orders were first compared, the lowest one's relaxation strains the crystal by up to 3.2% and shifts atoms by up to 0.12 Å."]}, "run_times": {"this_property": ["Our DFT code, r²SCAN single point with Bader charges (12 atoms, 480 k-points, spin-polarised): 90 s on 16 vCPUs (AMD EPYC)."]}}